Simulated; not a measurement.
{"formula": "Cs2CeAg2S4", "space_group": "C2/m", "property": "effective masses", "method": {"name": "r²SCAN+rVV10 without spin–orbit coupling or phonons, as the bare bands' conductivity masses, averaged over each edge's carriers at 300 K", "program": "The DFT code and BoltzTraP2 26.3.1"}, "notes": ["A carrier's mass is the harmonic mean over directions.", "The distance to the next band is the least at one k-point, among the states within 0.1 eV of the edge.", "Values are capped at 50 mₑ. A heavier mass is only rough, and the interpolation's noise can make it far too light.", "Coordinates of k are in the reciprocal axes of the conventional cell.", "The remaining notes are on the crystal's structure and ground state.", "r²SCAN leaves the 4f electron of trivalent Ce at the Fermi level, which can make an insulator a metal. A partly filled 4f shell has several states in r²SCAN, and a calculation can end in one that is up to 0.1 eV per atom above the lowest.", "r²SCAN+rVV10 puts Cu's and Ag's filled d levels too high, so such a compound's gap is typically 0.6 to 1.1 eV too narrow, and can close."], "caution": "Some of these results are doubtful; see the notes after them.", "values": {"electron_mass_mₑ": 23, "electron_masses_by_direction_mₑ": {"along b": 7.9, "at 7° from c": "over 50", "at 7° from the normal to the bc plane": "over 50"}, "electron_density_of_states_mass_mₑ": 27, "effective_density_of_conduction_states_at_300_K_per_cm3": 3.6e+21, "conduction_bottom_at": "zone-boundary point k = (0.5, 0.5, 0)", "distance_to_the_next_conduction_band_eV": 0.01, "hole_mass_mₑ": 1.6, "hole_masses_by_direction_mₑ": {"along b": 0.58, "along a": 6.6, "normal to the ab plane": "over 50"}, "hole_density_of_states_mass_mₑ": 4.3, "effective_density_of_valence_states_at_300_K_per_cm3": 2.2e+20, "valence_top_at": "zone-boundary point k = (0, 0, 0.5)", "distance_to_the_next_valence_band_eV": 0.17}, "structure": {"cell": {"a": 15.121, "b": 4.175, "c": 8.112, "beta": 108.63}, "sites": [["Cs", "4i", 0.1372, 0, 0.5651], ["Ag", "4i", 0.3208, 0, 0.0193], ["Ce", "2a", 0, 0, 0], ["S", "4i", 0.1886, 0, 0.1724], ["S", "4i", 0.4871, 0, 0.2202]], "relaxed_in": "r²SCAN+rVV10", "starting_structure": "a calculated one from the Alexandria database"}, "ground_state": {"method": "r²SCAN+rVV10", "program": "dft", "energy_above_hull_meV_per_atom": 0, "magnetic_order": "none"}, "notes_on_the_results": {"notes": ["Electrons, whose edge lies at the zone-boundary point k = (0.5, 0.5, 0): 7.90 mₑ along b, 770 at 7° from c and 2500 at 7° from the normal to the bc plane, with a harmonic mean of 23.4. Their density-of-states mass, with all bands and valleys, is 27.4 mₑ. At the edge's own wavevector, the next band lies 0.01 eV higher. Among the states within 0.1 eV of the edge, that vertical distance is no smaller.", "Holes, whose edge lies at the zone-boundary point k = (0, 0, 0.5): 0.58 mₑ along b, 6.59 along a and 1200 normal to the ab plane, with a harmonic mean of 1.59. Their density-of-states mass, with all bands and valleys, is 4.27 mₑ. At the edge's own wavevector, the next band lies 0.45 eV lower. Among the states within 0.1 eV of the edge, that vertical distance falls to about 0.17 eV.", "The gap of these bands, 0.59 eV, is well under HSE06's with spin–orbit coupling, 1.32, so their edges may be other states than the real ones, or have other shapes.", "The conduction band may be cerium's 4f, which r²SCAN misplaces.", "The remaining notes are on the crystal's structure and ground state.", "Its Ce comes out tetravalent, with no moment, which is doubtful in a compound without N, O, F or Cl: in our tests Ce was trivalent in all 30 such compounds that had a gap and a measured structure, though most of their formulas ask for that. So the real crystal, if it exists, may have moments on Ce, and then a narrower gap or none, whatever the method's usual error."], "on_the_method": {"known_error": "We have no test on bands as narrow as its electrons', whose masses depend strongly on the functional, and whose real carriers often hop as small polarons."}}, "run_times": {"this_property": ["r²SCAN+rVV10 single point with band energies, 5 runs (9 atoms, 108 k-points): from 9 s (bands at 64 k-points) to 16 s (bands at 320 k-points) on 16 vCPUs (Intel Xeon), summing to 63 s.", "r²SCAN+rVV10 single point with band energies (9 atoms, 108 k-points, bands at 2 k-points): 30 s on 4 vCPUs (Intel Xeon).", "BoltzTraP2, band interpolation and Boltzmann transport (9 atoms, 9 bands, 589 irreducible k-points): 7 s on 4 vCPUs (AMD EPYC).", "Together these used 19 vCPU-minutes."]}}